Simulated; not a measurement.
{"formula": "LiTl3Pu2S6", "space_group": "C2/m", "property": "electric field gradients and quadrupole couplings", "method": {"name": "r²SCAN+rVV10", "program": "dft", "known_error": "In our tests on 74 crystals, none a known magnet or with a U, 83 quadrupole couplings lay typically 10% from the measured ones, but small ones can be far off, and in four salts with nearly degenerate d orbitals Fe's Mössbauer splittings were mostly 1.6 to 3 times too large."}, "notes": ["The gradients are for atoms at rest. Vzz is the tensor's principal value of largest size. A coupling is the size of eQVzz/h, for the isotope's tabulated quadrupole moment Q (Stone, IAEA, INDC(NDS)-0833, 2021). A site's number counts its element's sites in the structure's order.", "Spin–orbit coupling is left out, which can move the gradients at and beside Tl and Pu. In our tests it moved some heavy elements' by next to nothing, and Bi's in Bi₂Se₃ by over half.", "We haven't compared a gradient at Tl1 and Tl2 with measurement, so the known error doesn't cover it.", "The gradients are those of the magnetic state, whose order, uneven filling of the orbitals or slight distortion can give a site a gradient or an asymmetry that the structure's symmetry forbids. Where it makes a site's atoms differ, the largest is given. An NQR line leaves out the hyperfine field of that order, which would split it.", "The remaining notes are on the crystal's structure and ground state.", "A partly filled 5f shell has several states in r²SCAN, and a calculation can end in one that is up to 0.1 eV per atom above the lowest, with another gap and another ranking of the magnetic orders.", "r²SCAN puts the filled 5f levels of plutonium too high and the empty ones too low, so the real gap may be much wider than r²SCAN's.", "r²SCAN+rVV10 can choose the wrong magnetic order, or give one to a crystal that really has none."], "caution": "Some of these results are doubtful; see the notes after them.", "structure": {"cell": {"a": 6.814, "b": 12.056, "c": 7.707, "beta": 107.36}, "sites": [["Li", "2a", 0, 0, 0], ["Tl", "2d", 0, 0.5, 0.5], ["Tl", "4h", 0, 0.1599, 0.5], ["Pu", "4g", 0, 0.3338, 0], ["S", "4i", 0.2764, 0, 0.808], ["S", "8j", 0.241, 0.1746, 0.203]], "relaxed_in": "r²SCAN+rVV10", "starting_structure": "a calculated one from the Alexandria database"}, "values": {"sites": {"Li": {"Vzz_1e21_V_per_m2": -0.043, "asymmetry": 0.64, "Vzz_axis": "towards a neighbouring S", "isotope": "7Li", "quadrupole_coupling_size_MHz": 0.042, "highest_NQR_line_MHz": 0.022}, "Tl1": {"Vzz_1e21_V_per_m2": -9.34, "asymmetry": 0.14}, "Tl2": {"Vzz_1e21_V_per_m2": -7.31, "asymmetry": 0.44}, "Pu": {"Vzz_1e21_V_per_m2": null}, "S1": {"Vzz_1e21_V_per_m2": 2.69, "asymmetry": 0.31, "isotope": "33S", "quadrupole_coupling_size_MHz": 4.51, "highest_NQR_line_MHz": 2.29}, "S2": {"Vzz_1e21_V_per_m2": 1.7, "asymmetry": 0.75, "isotope": "33S", "quadrupole_coupling_size_MHz": 2.85, "highest_NQR_line_MHz": 1.55}}}, "ground_state": {"method": "r²SCAN+rVV10", "program": "dft", "energy_above_hull_meV_per_atom": 18, "magnetic_order": "antiferromagnetic"}, "notes_on_the_results": {"notes": ["In 10²¹ V/m², Vzz comes out as −15.2 (asymmetry 0.87) at Pu. That isn't given as a value, since the f shell may be partly filled, and this calculation can't be relied on for which of its orbitals are filled.", "Where the asymmetry is near 1, Vzz's sign and axis say little.", "The remaining notes are on the crystal's structure and ground state.", "The ground state's moments on plutonium are the spins alone, without the orbital moments that spin–orbit coupling brings. The real moments on plutonium, and their order, may be quite different, or they may vanish."]}, "run_times": {"this_property": ["r²SCAN+rVV10 single point with electric field gradients (24 atoms, 90 k-points, spin-polarised): 3.0 min on 16 vCPUs (Intel Xeon)."]}}